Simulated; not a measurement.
{"material": "amorphous SiO₂/largely crystalline HfO₂ with an oxide layer of 75% Sn and 25% Na", "family": "dipole layers between amorphous silica and largely crystalline hafnia", "design": {"dopant": "Na", "codopant": "Sn", "share": 75}, "added_cations_1e14_per_cm2": {"Na": 1.81, "Sn": 5.44}, "method": "Learned potentials made this structure. NEP89 quenched the two films, and PET-MAD relaxed them, and then, with every mass set to 25 u, melted the middle of the stack at 5000 K, held it at 3200 K for 4.5 ps, cooled it to 1400 K in 9 ps and then to 100 K, and relaxed it. r²SCAN at 500 eV (PAW, Γ point, dipole correction) then relaxed it for up to 12 steps, towards 0.12 eV/Å. Atoms tagged 0 stayed where the potentials put them, and those tagged 2 moved as one body. The undoped stacks' and crystalline oxides' values were calculated beforehand in the DFT code, with the same PAW files. A threshold shift is the vacuum step of a blank, which is the same stack with a layer of HfO₂, less this stack's.", "check_against_measurements": "This method missed its check: for six elements, differences between mean shifts were 0.32 V off, where 0.25 was allowed and predicting no change gives 0.44. That supports a large change's direction, and not its size. The other quantities are unchecked. No measured shift was compared for Na. No measured shift was compared for Sn.", "limits": "There is no silicon channel, gate metal or fixed charge, and the layer was put at the interface by hand. The potentials have no explicit long-range electrostatics. PET-MAD's energies favour large dipoles more than r²SCAN's do, so it probably exaggerates differences between layers. The slab's free faces can set its gap. The melt's height is fixed by an assumed volume for each oxide, which the added thickness mostly repeats.", "note": "This is one small glass. Its step scatters from glass to glass by 0.6 to 1.2 V, depending on the layer, so only the mean of many is a prediction. A state's shares are as the DFT code divides it among the atoms, and another division would give other shares.", "zero_of_the_shifts": "The blank only adds HfO₂ to HfO₂, which should shift nothing, yet its vacuum step lies 0.26 ± 0.05 V from that of the stack with no layer, for an unknown cause. So the zero of these shifts is unsure by about that much, and those from the blank were mostly more negative than the measured ones.", "threshold_shift_of_all_cells_V": {"mean": -0.454, "standard_error": 0.077, "cells": 123, "mean_from_the_stack_with_no_layer": -0.196}, "r2SCAN": {"vacuum_step_hafnia_less_silica_eV": -0.023, "slab_gap_eV": 1.767, "highest_filled_state_shares": {"O": 0.95, "Si": 0.0, "Hf": 0.05, "Sn": 0.0, "Na": 0.0}, "lowest_empty_state_shares": {"O": 0.55, "Si": 0.06, "Hf": 0.02, "Sn": 0.36, "Na": 0.02}, "threshold_shift_V": -1.599, "largest_force_left_eV_per_angstrom": 1.374, "dopants": {"Na": {"effective_coordination_number": 3.55, "oxygen_bond_angstrom": 2.309, "share_of_its_oxygens_on_Si": 0.5, "share_of_its_oxygens_on_Hf": 0.5}, "Sn": {"effective_coordination_number": 4.83, "oxygen_bond_angstrom": 2.036, "share_of_its_oxygens_on_Si": 0.5, "share_of_its_oxygens_on_Hf": 0.41}}, "Si_O_Si_bridges": 42, "oxygens_on_one_Si": 12, "O_O_bonds": 0}, "structure_from_the_learned_potentials": {"cell_angstrom": [10.5, 10.5, 29.0], "elements": "O Si O Si O O O Si Si Si Si O O O O O O O Si O O O O O O O O Si Si O O O Si Si Si Si O O O O O Si O Si Si O O Si O O O Si Si Si O O Si O O O O O O O O O O Si Si O O Si O O O O Hf O Hf O Hf O O O O O O O Hf O O O O Hf O Hf Hf Hf Hf Hf O O O O O O O O Hf Hf O O O O O O O O Hf Hf O O Hf O Hf O O Hf O Hf O Hf O O Hf O Hf O Hf Hf O Hf O O O O O O Sn Sn Sn Sn Na O O O O O Sn O O O Sn O Na", "tags": "111000110111011110001100110111010010110011110001111000000001000001000001122112111111121221121221221122221211112111222112122222222112112122121122111111111111111111111", "positions_angstrom": [[7.848, 1.805, 12.952], [0.664, 0.781, 15.237], [7.153, 2.272, 10.235], [8.991, 2.382, 6.368], [5.299, 9.043, 7.268], [9.316, 6.219, 5.282], [10.372, 4.379, 17.981], [10.408, 1.139, 10.446], [4.609, 7.704, 7.85], [3.494, 6.947, 13.37], [6.934, 2.548, 11.812], [0.226, 8.454, 12.529], [9.418, 9.768, 7.63], [1.275, 0.28, 10.116], [7.213, 5.498, 9.944], [3.197, 6.818, 11.739], [4.178, 5.218, 9.693], [3.86, 3.095, 8.156], [1.38, 1.75, 6.727], [6.755, 5.609, 5.275], [4.9, 7.763, 13.765], [4.466, 7.738, 9.459], [10.026, 8.776, 5.281], [5.055, 3.831, 6.016], [6.991, 4.14, 12.107], [9.134, 0.81, 9.486], [8.08, 2.36, 7.722], [4.272, 6.573, 10.567], [0.388, 4.361, 10.481], [0.57, 4.811, 12.01], [10.437, 7.407, 7.48], [10.022, 0.301, 11.775], [5.292, 5.45, 5.948], [2.692, 6.386, 6.299], [2.619, 0.903, 9.445], [8.342, 5.941, 8.908], [2.262, 7.832, 13.957], [9.747, 5.299, 9.649], [0.071, 2.704, 6.641], [8.96, 0.892, 5.664], [1.807, 4.289, 9.621], [1.618, 9.096, 13.137], [10.476, 2.743, 10.524], [9.74, 9.215, 11.465], [9.948, 10.167, 6.132], [8.339, 5.241, 7.467], [8.464, 3.611, 5.449], [7.731, 1.403, 8.991], [8.187, 9.005, 11.636], [3.497, 5.463, 14.022], [1.326, 10.355, 14.081], [4.161, 2.634, 6.634], [5.199, 0.071, 7.782], [8.218, 5.172, 5.848], [0.951, 0.298, 6.129], [2.693, 2.35, 5.962], [10.4, 7.28, 5.849], [2.547, 5.174, 7.392], [3.906, 0.121, 8.761], [10.18, 8.677, 9.956], [8.208, 7.57, 8.749], [5.4, 6.366, 7.315], [3.919, 6.022, 5.265], [6.625, 0.3, 8.49], [1.715, 1.569, 8.291], [3.33, 1.676, 10.675], [4.995, 1.237, 6.656], [9.597, 8.398, 8.48], [3.162, 4.442, 8.72], [3.12, 7.67, 7.193], [1.366, 6.71, 5.448], [6.991, 5.634, 11.548], [7.674, 4.136, 17.557], [1.78, 9.676, 23.731], [1.781, 6.178, 23.735], [2.496, 3.906, 19.144], [4.271, 4.583, 19.586], [1.778, 2.676, 23.731], [8.737, 9.868, 17.166], [3.1, 6.405, 19.362], [4.051, 0.728, 19.604], [5.966, 1.963, 15.773], [7.567, 0.931, 17.788], [8.386, 6.385, 18.845], [4.606, 1.421, 17.818], [4.185, 4.428, 21.721], [0.202, 6.164, 20.021], [9.434, 4.434, 21.72], [2.931, 7.927, 23.306], [5.35, 9.7, 20.14], [10.116, 0.798, 18.121], [9.438, 7.926, 21.722], [9.713, 0.17, 15.602], [2.927, 0.926, 23.304], [6.706, 0.929, 21.918], [1.539, 5.404, 18.442], [0.345, 9.676, 22.202], [5.596, 6.178, 22.206], [4.493, 7.899, 19.437], [9.518, 7.952, 19.55], [9.431, 0.933, 21.719], [1.46, 4.428, 21.917], [9.471, 9.68, 23.67], [9.469, 2.681, 23.671], [7.762, 2.762, 19.61], [9.473, 6.178, 23.677], [5.784, 6.11, 15.726], [8.881, 5.788, 15.61], [3.851, 1.104, 15.994], [9.105, 4.377, 19.424], [6.71, 4.429, 21.915], [0.645, 2.336, 14.759], [10.246, 2.706, 20.148], [5.512, 6.153, 20.147], [4.181, 0.928, 21.721], [7.032, 6.178, 23.734], [4.222, 9.679, 23.679], [3.15, 9.356, 18.838], [6.413, 2.578, 17.964], [8.177, 0.928, 23.303], [4.285, 0.699, 13.993], [4.222, 6.176, 23.674], [8.181, 7.927, 23.305], [1.465, 7.927, 21.915], [2.927, 4.426, 23.305], [7.029, 2.68, 23.732], [6.712, 7.926, 21.917], [5.592, 2.679, 22.205], [7.031, 9.677, 23.732], [8.951, 1.138, 19.659], [3.379, 3.116, 15.355], [5.593, 9.677, 22.206], [5.413, 7.629, 17.772], [8.346, 9.557, 19.324], [0.342, 2.678, 22.202], [6.749, 9.564, 14.304], [8.179, 4.428, 23.305], [1.456, 0.927, 21.914], [1.313, 10.195, 18.457], [0.344, 6.179, 22.205], [5.194, 2.662, 19.962], [7.594, 6.083, 16.899], [4.187, 7.934, 21.724], [4.219, 2.678, 23.674], [4.985, 4.225, 17.686], [7.728, 6.629, 12.578], [0.368, 9.547, 20.147], [5.482, 2.009, 12.307], [6.373, 1.049, 14.091], [4.088, 4.922, 15.96], [6.599, 8.398, 12.614], [5.634, 8.265, 15.859], [9.611, 3.659, 15.996], [2.682, 9.571, 12.033], [7.604, 8.284, 16.488], [5.591, 6.486, 11.504], [2.181, 1.159, 19.39], [4.425, 9.736, 16.132], [2.082, 3.344, 13.525], [1.821, 0.604, 16.452], [2.433, 5.658, 16.706], [10.326, 8.6, 17.789], [4.117, 0.432, 12.013], [5.576, 9.713, 11.563], [9.854, 6.281, 13.533]]}, "structure_after_r2SCAN": {"cell_angstrom": [10.5, 10.5, 29.0], "elements": "O Si O Si O O O Si Si Si Si O O O O O O O Si O O O O O O O O Si Si O O O Si Si Si Si O O O O O Si O Si Si O O Si O O O Si Si Si O O Si O O O O O O O O O O Si Si O O Si O O O O Hf O Hf O Hf O O O O O O O Hf O O O O Hf O Hf Hf Hf Hf Hf O O O O O O O O Hf Hf O O O O O O O O Hf Hf O O Hf O Hf O O Hf O Hf O Hf O O Hf O Hf O Hf Hf O Hf O O O O O O Sn Sn Sn Sn Na O O O O O Sn O O O Sn O Na", "tags": "111000110111011110001100110111010010110011110001111000000001000001000001122112111111121221121221221122221211112111222112122222222112112122121122111111111111111111111", "positions_angstrom": [[7.735, 1.905, 13.058], [0.362, 0.602, 14.917], [7.201, 2.282, 10.247], [8.991, 2.382, 6.368], [5.299, 9.043, 7.268], [9.316, 6.219, 5.282], [9.754, 3.717, 17.483], [10.382, 1.095, 10.441], [4.609, 7.704, 7.85], [3.274, 6.801, 13.186], [6.853, 2.513, 11.806], [0.081, 8.396, 12.487], [9.418, 9.768, 7.63], [1.226, 0.238, 10.073], [7.229, 5.443, 9.93], [3.08, 6.696, 11.567], [4.242, 5.21, 9.617], [3.86, 3.095, 8.156], [1.38, 1.75, 6.727], [6.755, 5.609, 5.275], [4.702, 7.52, 13.636], [4.415, 7.764, 9.436], [10.026, 8.776, 5.281], [5.055, 3.831, 6.016], [6.708, 4.104, 12.053], [9.131, 0.805, 9.456], [8.08, 2.36, 7.722], [4.247, 6.564, 10.484], [0.437, 4.284, 10.582], [0.71, 4.508, 12.262], [10.437, 7.407, 7.48], [9.935, 0.257, 11.751], [5.292, 5.45, 5.948], [2.692, 6.386, 6.299], [2.58, 0.87, 9.424], [8.342, 5.941, 8.908], [2.084, 7.708, 13.813], [9.782, 5.272, 9.816], [0.071, 2.704, 6.641], [8.96, 0.892, 5.664], [1.845, 4.318, 9.711], [1.538, 8.997, 12.953], [10.498, 2.696, 10.547], [9.642, 9.182, 11.407], [9.948, 10.167, 6.132], [8.339, 5.241, 7.467], [8.464, 3.611, 5.449], [7.726, 1.408, 8.986], [8.098, 8.928, 11.495], [3.17, 5.298, 13.769], [1.348, 10.342, 13.819], [4.161, 2.634, 6.634], [5.199, 0.071, 7.782], [8.218, 5.172, 5.848], [0.951, 0.298, 6.129], [2.693, 2.35, 5.962], [10.4, 7.28, 5.849], [2.547, 5.174, 7.392], [3.906, 0.121, 8.761], [10.187, 8.657, 9.944], [8.208, 7.57, 8.749], [5.4, 6.366, 7.315], [3.919, 6.022, 5.265], [6.625, 0.3, 8.49], [1.715, 1.569, 8.291], [3.234, 1.634, 10.678], [4.995, 1.237, 6.656], [9.597, 8.398, 8.48], [3.162, 4.442, 8.72], [3.12, 7.67, 7.193], [1.366, 6.71, 5.448], [6.908, 5.579, 11.514], [7.165, 3.612, 17.089], [1.172, 9.055, 23.263], [1.173, 5.557, 23.267], [1.833, 3.349, 18.493], [3.555, 3.963, 19.192], [1.17, 2.055, 23.264], [8.287, 9.436, 16.644], [2.385, 5.802, 18.821], [3.545, 0.12, 19.165], [5.493, 1.805, 15.499], [7.068, 0.452, 17.258], [7.849, 5.854, 18.369], [4.124, 0.917, 17.422], [3.577, 3.807, 21.254], [-0.383, 5.51, 19.492], [8.826, 3.813, 21.253], [2.322, 7.306, 22.839], [4.772, 8.999, 19.621], [9.569, 0.244, 17.67], [8.83, 7.305, 21.254], [9.439, -0.144, 15.122], [2.319, 0.306, 22.836], [6.097, 0.308, 21.45], [0.886, 4.832, 17.82], [-0.264, 9.055, 21.734], [4.987, 5.557, 21.738], [3.783, 7.249, 18.981], [8.971, 7.411, 19.053], [8.823, 0.312, 21.251], [0.852, 3.807, 21.449], [8.863, 9.059, 23.202], [8.861, 2.06, 23.204], [7.189, 2.212, 19.211], [8.864, 5.557, 23.209], [5.617, 5.474, 15.23], [8.804, 5.272, 15.224], [3.435, 0.686, 15.598], [8.578, 3.792, 19.012], [6.101, 3.808, 21.448], [0.234, 2.185, 14.426], [9.679, 2.096, 19.667], [4.826, 5.557, 19.635], [3.573, 0.307, 21.254], [6.424, 5.557, 23.267], [3.614, 9.058, 23.211], [2.572, 8.771, 18.329], [5.883, 2.095, 17.584], [7.568, 0.308, 22.835], [4.217, 0.339, 13.748], [3.614, 5.554, 23.207], [7.573, 7.306, 22.838], [0.856, 7.306, 21.448], [2.319, 3.805, 22.838], [6.42, 2.059, 23.265], [6.104, 7.306, 21.45], [4.983, 2.058, 21.737], [6.422, 9.056, 23.264], [8.38, 0.592, 19.22], [3.041, 2.872, 14.826], [4.984, 9.056, 21.738], [4.094, 6.622, 16.987], [7.815, 9.012, 18.753], [-0.266, 2.057, 21.734], [6.766, 9.468, 14.191], [7.571, 3.808, 22.837], [0.848, 0.306, 21.447], [0.794, 9.712, 18.059], [-0.264, 5.558, 21.738], [4.578, 2.088, 19.549], [7.373, 5.505, 16.375], [3.579, 7.312, 21.256], [3.61, 2.056, 23.206], [4.434, 3.703, 17.373], [7.661, 6.555, 12.558], [-0.183, 8.961, 19.669], [5.465, 1.758, 12.149], [6.221, 0.884, 13.953], [3.862, 4.646, 15.714], [6.542, 8.313, 12.519], [5.102, 7.731, 15.654], [8.877, 2.936, 15.532], [2.605, 9.345, 11.819], [7.009, 7.707, 16.223], [5.57, 6.524, 11.407], [1.694, 0.602, 19.026], [4.072, 9.359, 15.842], [1.496, 3.77, 14.039], [1.419, 0.42, 16.186], [1.686, 4.793, 15.832], [9.79, 8.071, 17.257], [4.039, 0.233, 11.804], [5.474, 9.493, 11.407], [9.681, 6.483, 13.64]]}, "run_times": ["melt and quench of 2 cells with the learned potential PET-MAD, 64 runs (165 atoms): 2,116 to 9,102 s each on 4 vCPUs (AMD EPYC, Intel Xeon).", "r²SCAN relaxation, 128 runs (165 atoms): 138 to 1,027 s each on 16 vCPUs (AMD EPYC, Intel Xeon).", "HSE06 single point, 4 runs (165 atoms): 750 to 912 s each on 16 vCPUs (Intel Xeon)."]}